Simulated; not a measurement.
{"formula": "IrInSn", "space_group": "F-43m", "property": "relaxed structure and formation energy", "method": {"name": "r²SCAN", "program": "our DFT code", "known_error": "On alloys and other crystals with few anions or none in our tests, it missed measured formation enthalpies by 0.05 eV per atom and volumes by 1.5% on average. Its competing phases and elements may have used one too. Put on one zero, their energies agreed within 0.13 meV per atom in nine of ten, but about one magnetic run in fifty ended in another state."}, "notes": ["A learned potential took the relaxation's first steps, and DFT finished it. No distortion of lower symmetry was looked for, except any that an order of spins or orbitals brings, so the crystal may be unstable against one.", "The values with spin–orbit coupling rest on a further run, with no atom moved. All the others leave it out. In our tests on six compounds, our DFT code and VASP differed by 0.01 eV per atom on average in the coupling's effect on the formation energy.", "The hull is built from a list of measured and predicted phases of these elements, in the same method. Most of those were relaxed by a learned potential and then loosely by DFT, which in a few left the potential's cell as it was.", "In our tests the cohesive energies of 22 transition metals missed by 0.4 eV per atom on average, and a compound carries its elements' errors in proportion.", "The states at the Fermi level are averaged over about 0.1 eV.", "The formation energy is relative to fcc Ir, tetragonal In and grey Sn.", "Our list of phases has no other structure of this formula, so none was compared.", "r²SCAN puts grey tin, the reference for Sn, about 0.1 eV per atom too far below white tin, the metal (against the real difference in Mehl et al., arXiv:2010.07168). So a metal's formation energy can be about 0.1 eV too high for each Sn atom, as our fit to measured intermetallics also finds, with a wide scatter. That changes its energy above the hull only where elemental Sn is a competing phase."], "structure": {"cell": {"a": 6.346}, "sites": [["Ir", "4a", 0, 0, 0], ["In", "4c", 0.25, 0.25, 0.25], ["Sn", "4d", 0.75, 0.75, 0.75]], "relaxed_in": "r²SCAN", "before_relaxation": {"source": "a calculated one from the Alexandria database", "space_group": "F-43m", "cell": {"a": 6.411}, "sites": [["Ir", "4a", 0, 0, 0], ["In", "4c", 0.25, 0.25, 0.25], ["Sn", "4d", 0.75, 0.75, 0.75]]}}, "values": {"formation_energy_eV_per_atom": -0.292, "energy_above_hull_meV_per_atom": 32, "cohesive_energy_eV_per_atom": 4.55, "band_gap_eV": 0.0, "states_at_fermi_level_per_eV_per_atom": 0.5, "unenhanced_sommerfeld_coefficient_mJ_per_K2_per_mol_of_atoms": 1.17, "density_g_per_cm3": 11.07, "volume_Å3_per_atom": 21.29, "magnetic_order": "none", "formation_energy_with_spin_orbit_eV_per_atom": -0.28, "band_gap_with_spin_orbit_eV": 0.0, "states_at_fermi_level_with_spin_orbit_per_eV_per_atom": 0.51, "dimensions_of_bonding": 3, "is_polar": false, "nearest_neighbours_Å": {"Ir–In": 2.75, "Ir–Sn": 2.75}, "neighbours": {"Ir": "4 In at 2.75 Å and 4 Sn at 2.75 Å", "In": "4 Ir at 2.75 Å and 6 Sn at 3.17 Å", "Sn": "4 Ir at 2.75 Å and 6 In at 3.17 Å"}, "lowest_mixture_of_other_formulas": [{"formula": "Ir3In3Sn4", "space_group": "Im-3m", "share_of_atoms": 0.833, "formation_energy_eV_per_atom": -0.346, "structure_is_from": "our own calculations"}, {"formula": "IrIn2", "space_group": "Fm-3m", "share_of_atoms": 0.125, "formation_energy_eV_per_atom": -0.282, "structure_is_from": "Alexandria"}, {"formula": "Ir", "share_of_atoms": 0.042}], "energy_above_that_mixture_meV_per_atom": 32}, "notes_on_the_results": {"notes": ["The relaxed crystal is itself among the listed phases, one from Alexandria.", "No lower state came from starting with parallel or opposed spins."]}, "run_times": {"relaxation_and_ground_state": ["The learned potential PET-MAD, first guess at the structure, which DFT may not use (3 atoms): 11 s on 4 vCPUs (AMD EPYC).", "Our DFT code, r²SCAN single point, 7 runs: from 6 s (3 atoms, 5×5×5 k-mesh, spin-polarised) to 15 s (6 atoms, 256 k-points, spin-polarised, light settings) on 4 vCPUs (AMD EPYC), summing to 65 s.", "Our DFT code, r²SCAN relaxation, 2 runs (3 atoms, 4 steps): 7 s (8×8×8 k-mesh) and 18 s (15×15×15 k-mesh) on 4 vCPUs (AMD EPYC).", "Our DFT code, r²SCAN single point with band energies (3 atoms, 9×9×9 k-mesh, bands at 132 k-points): 10 s on 4 vCPUs (AMD EPYC).", "Our DFT code, r²SCAN single point with density of states (3 atoms, 13×13×13 k-mesh): 11 s on 4 vCPUs (AMD EPYC).", "Our DFT code, r²SCAN+SOC single point with density of states (3 atoms, 13×13×13 k-mesh): 11 s on 16 vCPUs (AMD EPYC).", "Together these used 11 vCPU-minutes."]}}